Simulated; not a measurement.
{"formula": "Li2Mn(SO4)2", "space_group": "P2_1/c", "property": "effective masses", "method": {"name": "r²SCAN+U without spin–orbit coupling or phonons, as the bare bands' conductivity masses, averaged over each edge's carriers at 300 K", "program": "The DFT code and BoltzTraP2 26.3.1"}, "notes": ["A carrier's mass is the harmonic mean over directions.", "The distance to the next band is the least at one k-point, among the states within 0.1 eV of the edge.", "The moments are held in their order, which a real crystal may have lost at 300 K. Another order, even of nearly the same energy, can halve or double a heavy mass.", "Values are capped at 50 mₑ. A heavier mass is only rough, and the interpolation's noise can make it far too light.", "These masses can depend strongly on the U, and with the same U two codes differed by a quarter in one of our tests. Real carriers in such a crystal may hop as small polarons, which are left out.", "Coordinates of k are in the reciprocal axes of the conventional cell.", "The remaining notes are on the crystal's structure and ground state.", "In our tests on oxides of divalent Mn or Ni, the gap in r²SCAN with a U was mostly too narrow, by up to 1.8 eV.", "r²SCAN+U can choose the wrong magnetic order, or give one to a crystal that really has none."], "caution": "Some of these results are doubtful; see the notes after them.", "values": {"electron_mass_mₑ": 1.3, "electron_masses_by_direction_mₑ": {"along b": 1.1, "normal to the bc plane": 1.4, "along c": 1.4}, "electron_density_of_states_mass_mₑ": 1.0, "effective_density_of_conduction_states_at_300_K_per_cm3": 2.7e+19, "conduction_bottom_at": "Γ", "distance_to_the_next_conduction_band_of_its_spin_eV": 0.16, "hole_mass_mₑ": 33, "hole_masses_by_direction_mₑ": {"at 6° from a": 24, "along b": 34, "at 6° from the normal to the ab plane": "over 50"}, "hole_density_of_states_mass_mₑ": 18, "effective_density_of_valence_states_at_300_K_per_cm3": 1.9e+21, "valence_top_at": "zone-boundary point k = (0.5, 0, 0)", "distance_to_the_next_valence_band_of_its_spin_eV": 0.13}, "structure": {"cell": {"a": 4.991, "b": 8.321, "c": 8.852, "beta": 121.07}, "sites": [["Li", "4e", 0.0181, 0.1305, 0.6047], ["Mn", "2a", 0, 0, 0], ["S", "4e", 0.3315, 0.6976, 0.2984], ["O", "4e", 0.1768, 0.5857, 0.1494], ["O", "4e", 0.1914, 0.6392, 0.7456], ["O", "4e", 0.2886, 0.6467, 0.4449], ["O", "4e", 0.3295, 0.2037, 0.1372]], "relaxed_in": "r²SCAN+U (U = 1.7 eV on Mn)", "starting_structure": "a calculated one from the Materials Project"}, "ground_state": {"method": "r²SCAN+U", "program": "dft", "energy_above_hull_meV_per_atom": 0, "magnetic_order": "antiferromagnetic"}, "notes_on_the_results": {"notes": ["Holes, whose edge lies at the zone-boundary point k = (0.5, 0, 0): 24.3 mₑ at 6° from a, 34.1 along b and 51 at 6° from the normal to the ab plane, with a harmonic mean of 33.3. Their density-of-states mass, with all bands and valleys, is 17.8 mₑ. At the edge's own wavevector, the next band of its spin lies 0.20 eV lower. Among the states within 0.1 eV of the edge, that vertical distance falls to about 0.13 eV."], "on_the_method": {"known_error": "We have no test on magnets or on bands as narrow as its holes', whose masses depend strongly on the functional and the U, and whose real carriers often hop as small polarons."}}, "run_times": {"this_property": ["r²SCAN+U single point with band energies, 6 runs (26 atoms, 144 k-points, spin-polarised): from 27 s (bands at 1 k-point) to 71 s (bands at 320 k-points) on 16 vCPUs (AMD EPYC), summing to 5.1 min.", "BoltzTraP2, band interpolation and Boltzmann transport (26 atoms, 12 bands, 386 irreducible k-points): 10 s on 4 vCPUs (AMD EPYC).", "Together these used 83 vCPU-minutes."]}}